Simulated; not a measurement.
{"formula": "MgZn2Se3", "space_group": "Cc", "property": "second-order optical susceptibility", "method": {"name": "r²SCAN perturbation theory to third order, for the electrons at low frequency with the ions held", "program": "The DFT code, with our own scripts for the figures over directions", "known_error": "In our tests on 17 crystals with gaps over 1.5 eV in r²SCAN, a main entry was typically 15% from the one measured with infrared light and at worst 3 times it, in NaNO₂, and small entries were far rougher."}, "notes": ["The response has local fields but no excitons, and keeps r²SCAN's own gap, which is about 2.3 eV on its k-mesh, though a mesh can miss the band edges.", "d is half of χ⁽²⁾, in Voigt's notation with x along a, y along b and z normal to both. Symmetry, and Kleinman's at low frequency, gives the entries that aren't listed, and all change sign in the inverted crystal.", "A powder's d is Kurtz and Perry's root mean square over orientations, which ignores phase matching. The largest d is a size, without its sign.", "The remaining notes are on the crystal's structure and ground state.", "The gap in r²SCAN is typically 20 to 30% too narrow, by our tests."], "values": {"powder_d_pm_per_V": 11.8, "largest_d_with_pump_and_harmonic_polarised_alike_pm_per_V": 16.9, "light_polarised_for_that_d": "along z", "d_pm_per_V": {"d33": -16.9, "d12": -11.3, "d11": 11.2, "d32": 8.1, "d31": 7.67, "d13": 0.01}, "refractive_indices_for_light_polarised": {"along b": 2.354, "at θ = 73° from z and φ = 0° from x": 2.355, "at θ = 17° from z and φ = 180° from x": 2.365}, "miller_ratio_pm_per_V": 0.124}, "structure": {"cell": {"a": 7.051, "b": 12.238, "c": 7.042, "beta": 109.34}, "sites": [["Mg", "4a", 0, 0.0856, 0], ["Zn", "4a", 0.0007, 0.2527, 0.5005], ["Zn", "4a", 0.0019, 0.4172, 0.0005], ["Se", "4a", 0.37, 0.411, 0.1162], ["Se", "4a", 0.3714, 0.2432, 0.629], ["Se", "4a", 0.3861, 0.0824, 0.1296]], "relaxed_in": "r²SCAN", "starting_structure": "a calculated one from the Alexandria database"}, "ground_state": {"method": "r²SCAN", "program": "dft", "energy_above_hull_meV_per_atom": 13, "magnetic_order": "none"}, "notes_on_the_results": {"notes": ["Miller's ratio is the powder's d over the cube of the mean linear susceptibility. The run bounds its own numerical error at 0.01 pm/V in an entry of d."]}, "run_times": {"this_property": ["r²SCAN DFPT Raman tensors and χ⁽²⁾ with their ground state (12 atoms, 4×4×4 k-mesh, 6×6×6 k-mesh for the density and further k-points of its own for the field's response): 12 min on 16 vCPUs (Intel Xeon)."]}}